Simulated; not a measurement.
{"formula": "K2Mg(CO3)2", "space_group": "R-3m", "property": "the elastic constants, and the bulk, shear and Young's moduli", "method": {"name": "small strains, starting from the crystal as relaxed in revPBE+D3", "program": "our DFT code", "run_in": "revPBE+D3", "as_run": ["Our DFT code strained the relaxed crystal, in revPBE+D3."], "by_quantity": ["bulk modulus: revPBE+D3, Hill's mean"], "in_general": "The cell is strained slightly along each independent direction, its atoms are relaxed, and the elastic constants are read from the stresses, in the ground state's own method and magnetic order. The moduli are Hill's means for a dense polycrystal at 0 K. They say how a perfect crystal gives at first, and nothing of when it yields or breaks. Our DFT code, VASP or ABINIT gives the forces and stresses, and our own scripts fit the constants to them. Outside our DFT code they also relax the atoms, and they correct VASP's stress for its cutoff."}, "notes": ["Our DFT code strained the relaxed crystal, in revPBE+D3."], "caution": "Some of these results are doubtful; see the notes after them.", "structure": {"cell": {"a": 5.201, "c": 17.401}, "sites": [["K", "6c", 0, 0, 0.2113], ["Mg", "3a", 0, 0, 0], ["C", "6c", 0, 0, 0.4036], ["O", "18h", 0.1441, 0.8559, 0.595]], "relaxed_in": "revPBE+D3", "starting_structure": "a calculated one from the Materials Project"}, "values": {"bulk_modulus_in_GPa": 55, "shear_modulus_in_GPa": 26, "Young's_modulus_in_GPa": 67}, "notes_on_the_results": {"notes": ["Elastic constants in GPa (atoms relaxed under strains of about 1%, x along a and y in the plane of a and b): C₁₁ = 160, C₁₂ = 49.8, C₁₃ = 24.2, C₃₃ = 56.6, C₄₄ = 9.7, C₁₄ = 0.1.", "A polycrystal, by Hill's mean: bulk modulus 55.5 GPa, shear modulus 25.7 GPa, Young's modulus 66.8 GPa, Poisson's ratio 0.30. The crystal is so anisotropic that the mean is only a rough guide, since Reuss's and Voigt's bounds put the shear modulus between 18.0 and 33.4 GPa."]}, "run_times": {"this_calculation": ["Our DFT code, revPBE+D3 relaxation in a fixed cell for the elastic constants, 4 runs (11 atoms, 196 k-points): from 8 s to 13 s (both of those: 5 steps) on 16 vCPUs (Intel Xeon), summing to 37 s.", "Our DFT code, revPBE+D3 relaxation in a fixed cell for the elastic constants (11 atoms, 196 k-points, 1 step): 6 s on 4 vCPUs (AMD EPYC).", "Together these used 10 vCPU-minutes."]}}